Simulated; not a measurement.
{"formula": "Pb2GdAl3O8", "space_group": "Pn-3m", "property": "electric field gradients and quadrupole couplings", "method": {"name": "r²SCAN", "program": "dft", "known_error": "In our tests on 74 crystals, none a known magnet or with a U, 83 quadrupole couplings lay typically 10% from the measured ones, but small ones can be far off, and in four salts with nearly degenerate d orbitals Fe's Mössbauer splittings were mostly 1.6 to 3 times too large."}, "notes": ["The gradients are for atoms at rest. Vzz is the tensor's principal value of largest size. A coupling is the size of eQVzz/h, for the isotope's tabulated quadrupole moment Q (Stone, IAEA, INDC(NDS)-0833, 2021). A site's number counts its element's sites in the structure's order.", "Spin–orbit coupling is left out, which can move the gradients at and beside Pb and Gd. In our tests it moved some heavy elements' by next to nothing, and Bi's in Bi₂Se₃ by over half.", "The gradient at Gd is less sure than the known error says: in our tests on three metals, Gd's was 0.4 to 1.6 times the measured one.", "We haven't compared a gradient at Pb with measurement, so the known error doesn't cover it.", "The gradients are those of the magnetic state, whose order, uneven filling of the orbitals or slight distortion can give a site a gradient or an asymmetry that the structure's symmetry forbids. Where it makes a site's atoms differ, the largest is given. An NQR line leaves out the hyperfine field of that order, which would split it.", "The remaining notes are on the crystal's structure and ground state.", "The gap in r²SCAN is typically 20 to 30% too narrow, by our tests.", "With spin–orbit coupling a gap in r²SCAN is usually too narrow, so it needn't be nearer the real one than the gap without.", "r²SCAN can choose the wrong magnetic order, or give one to a crystal that really has none."], "caution": "Some of these results are doubtful; see the notes after them.", "structure": {"origin_choice": 2, "cell": {"a": 9.484}, "sites": [["Pb", "8e", 0.3836, 0.3836, 0.3836], ["Gd", "4b", 0, 0, 0], ["Al", "12f", 0.5, 0.25, 0.75], ["O", "8e", 0.1393, 0.1393, 0.1393], ["O", "24k", 0.0923, 0.0923, 0.7641]], "relaxed_in": "r²SCAN", "starting_structure": "a measured one from the Crystallography Open Database"}, "values": {"sites": {"Pb": {"Vzz_1e21_V_per_m2": -42.0, "asymmetry": 0.0}, "Gd": {"Vzz_1e21_V_per_m2": -18.8, "asymmetry": 0.0, "isotope": "155Gd", "quadrupole_coupling_size_MHz": 579, "highest_NQR_line_MHz": 289}, "Al": {"Vzz_1e21_V_per_m2": -1.78, "asymmetry": 0.57, "Vzz_axis": "along ⟨110⟩", "isotope": "27Al", "quadrupole_coupling_size_MHz": 6.3, "highest_NQR_line_MHz": 1.79}, "O1": {"Vzz_1e21_V_per_m2": -4.12, "asymmetry": 0.0, "isotope": "17O", "quadrupole_coupling_size_MHz": 2.55, "highest_NQR_line_MHz": 0.765}, "O2": {"Vzz_1e21_V_per_m2": -1.49, "asymmetry": 0.82, "isotope": "17O", "quadrupole_coupling_size_MHz": 0.925, "highest_NQR_line_MHz": 0.252}}}, "ground_state": {"method": "r²SCAN", "program": "dft", "energy_above_hull_meV_per_atom": 22, "magnetic_order": "ferromagnetic", "kind_of_order_is_decided_in_this_method": false}, "notes_on_the_results": {"notes": ["By Löwdin's projections, Al's p orbital along the axis of Vzz holds 0.44 electrons, and the two across it 0.40 each on average. These counts move charge from anions to cations, so they compare only between sites with like neighbours, and to about 0.03 electron. In our tests an imbalance of under 0.2 electron followed the gradient poorly.", "Where the asymmetry is near 1, Vzz's sign and axis say little.", "The remaining notes are on the crystal's structure and ground state.", "The magnetic order is undecided, since the lowest states are too close to rank with confidence.", "The ground state's band edges weren't searched for again with spin–orbit coupling, so its gap with that may be too wide."]}, "run_times": {"this_property": ["r²SCAN single point with electric field gradients (56 atoms, 54 k-points, spin-polarised): 74 s on 16 vCPUs (AMD EPYC).", "r²SCAN single point (56 atoms, 54 k-points, spin-polarised): 1.8 min on 16 vCPUs (AMD EPYC).", "Together these used 48 vCPU-minutes."]}}